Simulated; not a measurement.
{"formula": "YInO3", "space_group": "Pnma", "property": "electronic permittivity and Born charges", "method": {"name": "HSE06 perturbation theory, with the ions held, on the structure from r²SCAN", "program": "dft", "known_error": "In our tests of HSE06 on 19 crystals without moments, the electronic permittivity was typically 2% from the measured one, and at worst 35% too low."}, "notes": ["The indices and the reflectance, at normal incidence, hold well below the gap and above the vibrations, and the polarisability is by Clausius and Mossotti's relation. A single permittivity is a mean over directions, and the single index and the reflectance follow from the mean electronic permittivity. The principal indices are listed lowest first, and the birefringence is their spread.", "Tensors have x along a and y in the plane of a and b, and a Born tensor is that of the atom at its site's listed position, with a row for each direction of the field. An element's sites are numbered in the structure's order.", "The structure's stability wasn't tested in HSE06.", "The remaining notes are on the crystal's structure and ground state.", "The gap in r²SCAN is typically 20 to 30% too narrow, by our tests."], "caution": "The crystal's structure or ground state is in some doubt; see the notes after the results.", "values": {"electronic_permittivity": 4.02, "refractive_index": 2.01, "principal_refractive_indices": [1.98, 2.015, 2.02], "birefringence": 0.04, "reflectance_below_the_gap": 0.112, "electronic_polarisability_Å3_per_formula_unit": 7.74, "electronic_permittivity_tensor": [[4.08, 0, 0], [0, 3.92, 0], [0, 0, 4.06]], "born_charges_e": [{"site": "Y", "mean": 3.78, "tensor": [[4.02, 0, 0.14], [0, 3.39, 0], [0.2, 0, 3.92]]}, {"site": "In", "mean": 3.35, "tensor": [[3.39, -0.07, 0.07], [-0.09, 3.35, -0.04], [0.15, 0.16, 3.32]]}, {"site": "O1", "mean": -2.41, "tensor": [[-2.19, 0, -0.52], [0, -2.44, 0], [-0.46, 0, -2.61]]}, {"site": "O2", "mean": -2.36, "tensor": [[-2.61, 0.21, 0.08], [0.24, -2.15, 0], [0.06, 0, -2.31]]}]}, "structure": {"cell": {"a": 5.809, "b": 8.117, "c": 5.483}, "sites": [["Y", "4c", 0.065, 0.25, 0.4771], ["In", "4a", 0, 0, 0], ["O", "4c", 0.4309, 0.25, 0.6429], ["O", "8d", 0.1913, 0.5744, 0.6872]], "relaxed_in": "r²SCAN", "starting_structure": "a calculated one from the Materials Cloud three-dimensional crystals database, as copied in the data set Massive Atomic Diversity"}, "ground_state": {"method": "r²SCAN", "program": "dft", "energy_above_hull_meV_per_atom": 44, "magnetic_order": "none"}, "notes_on_the_results": {"notes": ["The field's k-mesh was a little too coarse. So the response is corrected by two thirds of the change that r²SCAN shows from that mesh to a converged one, since HSE06's electronic permittivity changed by about that share in our tests. Uncorrected, its mean is 3.99.", "The remaining notes are on the crystal's structure and ground state.", "Another structure of this formula, a measured one (COD 4031663) in space group P6_3cm, lies 40 meV per atom below the crystal."]}, "run_times": {"this_property": ["HSE06 single point (20 atoms, 12 k-points): 37 s on 16 vCPUs (AMD EPYC).", "HSE06 DFPT permittivity and Born charges with their ground state (20 atoms, 12 k-points): 8.4 min on 16 vCPUs (AMD EPYC).", "r²SCAN DFPT permittivity and Born charges with their ground state (20 atoms, 12 k-points): 2.1 min on 4 vCPUs (Intel Xeon).", "r²SCAN DFPT permittivity and Born charges with their ground state (20 atoms, 36 k-points, 144-point k-mesh for the field's response in a reduced basis): 66 s on 16 vCPUs (AMD EPYC).", "Together these used 2.8 vCPU-hours."]}}